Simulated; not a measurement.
{"material": "amorphous As₁₆P₅Se₇₉", "nominal_atomic_percent": {"As": 16.0, "P": 5.0, "Se": 79.0}, "how_its_cells_were_made": "A learned potential (a NEP) cooled 6 melts of about 100 atoms (starting temperature 1200 K) at 0.7 K/ps, under 0.3 GPa, and another, PET-MAD, annealed them. VASP, in r²SCAN+rVV10 without spin, then relaxed each glass's atoms and volume at 0 K. The melts were cooled under a load, which was chosen to bring six trial glasses near their measured densities. So fast a quench leaves more disorder than a real glass has, and the composition may really crystallise or unmix.", "cell": "Number 3 of 6. One cell's values scatter about the glass's.", "atoms_in_the_cell": {"As": 17, "P": 5, "Se": 81}, "structure": {"method": "A learned potential's quench, last relaxed in r²SCAN+rVV10 by our DFT code.", "cubic_cell_side_angstrom": 14.593, "positions_angstrom": {"As": [[3.26, 1.68, 13.43], [1.83, 14.24, 7.72], [5.8, 4.66, 7.14], [11.75, 11.04, 7.28], [13.16, 6.04, 3.01], [7.35, 12.15, 5.16], [5.63, 8.53, 3.4], [3.94, 8.25, 9.42], [9.91, 2.62, 7.11], [7.29, 7.25, 9.28], [14.1, 8.66, 13.13], [5.92, 7.41, 12.75], [0.19, 11.19, 1.06], [1.53, 4.96, 9.33], [3.22, 10.71, 12.16], [0.33, 11.17, 8.82], [3.28, 4.81, 14.51]], "P": [[12.69, 4.04, 8.87], [11.26, 6.98, 12.18], [9.5, 7.2, 13.59], [7.85, 0.33, 3.33], [8.31, 10.86, 8.41]], "Se": [[8.65, 13.54, 10.96], [2.55, 11.78, 3.43], [13.12, 14.14, 9.86], [12.09, 10.85, 4.85], [14.08, 14.45, 0.15], [4.87, 10.28, 10.43], [9.93, 9.45, 7.58], [10.48, 5.93, 10.25], [2.15, 8.73, 7.82], [6.21, 14.32, 4.79], [9.71, 11.64, 10.06], [2.34, 12.9, 11.4], [0.1, 11.12, 13.28], [13.6, 14.55, 3.82], [8.89, 9.73, 4.26], [11.18, 0.69, 6.5], [13.96, 2.22, 8.57], [2.5, 7.38, 4.24], [4.78, 3.0, 8.65], [3.32, 3.81, 12.27], [10.1, 12.95, 14.33], [8.64, 5.13, 13.14], [12.74, 5.93, 13.3], [12.4, 14.12, 1.8], [4.64, 6.38, 3.86], [13.53, 9.12, 1.34], [11.64, 8.59, 4.51], [7.91, 10.33, 2.09], [11.22, 9.72, 1.28], [13.9, 5.94, 9.47], [0.58, 8.36, 10.84], [8.0, 8.59, 12.49], [6.71, 2.74, 5.93], [7.46, 7.98, 4.9], [3.94, 2.74, 0.92], [9.03, 12.93, 3.61], [3.56, 12.63, 8.1], [6.83, 0.06, 1.29], [3.34, 13.19, 0.07], [8.53, 12.77, 7.18], [13.46, 1.53, 13.25], [8.08, 12.89, 13.14], [4.14, 13.73, 10.13], [7.02, 8.26, 1.44], [0.88, 5.0, 0.47], [2.85, 9.24, 5.61], [2.07, 2.03, 4.69], [2.5, 7.42, 11.95], [8.81, 3.38, 5.1], [3.02, 0.15, 5.7], [4.06, 13.32, 2.27], [11.63, 4.4, 6.94], [10.12, 4.81, 1.72], [10.88, 10.75, 13.78], [0.13, 3.1, 1.66], [14.47, 4.16, 3.77], [5.6, 8.11, 7.73], [2.27, 10.17, 1.76], [10.92, 5.47, 3.79], [0.09, 12.73, 6.95], [6.6, 5.56, 14.19], [5.28, 0.57, 12.68], [9.81, 1.84, 14.46], [2.95, 3.92, 5.79], [7.92, 5.3, 8.01], [12.71, 1.77, 4.95], [5.88, 6.01, 10.78], [11.17, 3.69, 10.52], [6.58, 1.74, 9.46], [4.87, 11.62, 13.68], [10.94, 2.52, 1.78], [1.66, 7.77, 14.16], [1.15, 4.91, 6.94], [11.83, 8.89, 11.31], [7.56, 2.15, 0.48], [0.94, 2.8, 10.26], [6.74, 2.17, 11.75], [13.71, 7.37, 4.93], [13.49, 9.48, 7.83], [13.17, 11.83, 10.41], [12.01, 0.49, 11.67]]}}, "density": {"method": "The volume that VASP's r²SCAN+rVV10 gave after the learned potential's quench.", "known_error": "It was about 4% under the measured density in 32 chalcogenide glasses and films.", "g_per_cm3": 4.18}, "thermal_conductivity": {"method": "Calculated by the harmonic theory of Allen and Feldman, in r²SCAN+rVV10 without spin, by our plane-wave PAW DFT code. That relaxed the cell's atoms again at its volume, to 0.003 eV/Å, and found its force constants by perturbation theory, at 300 eV and Γ. They were interpolated to 4×4×4 wavevectors, with the long-ranged forces of the Born charges. A mode's diffusivity sums its couplings to the others by the heat flux, and we gave that sum's delta function a Gaussian's standard deviation of 0.36 meV, which is four spacings of the lower half of the modes. The modes have Bose–Einstein statistics, and the structure is frozen at every temperature. Anharmonicity, the long free paths of sound waves, any electrons' heat and a film's interfaces are left out.", "known_error": "It usually reads low, and it failed its check on changes. For about 35 chalcogenide glasses and films at room temperature, it gave a median of about 0.75 of the measured value, and 0.6 to 1.15 for eight in ten. Most bulk selenides read about 0.7, as did Ge₂Sb₂Te₅, the best-measured film, while one laboratory's films and two Te-rich glasses mostly read high. It followed the changes among bulk Ge–Ga–Se glasses, but among like tellurides it did worse than assuming none. Other temperatures are unchecked, and many such glasses soften or crystallise below 600 K.", "cautions": ["Some of these results are doubtful; see the notes after them."], "at_300_k_w_per_m_k": 0.138, "along_x_y_and_z_at_300_k_w_per_m_k": [0.128, 0.128, 0.159], "by_temperature_w_per_m_k": {"100 K": 0.127, "150 K": 0.133, "200 K": 0.136, "250 K": 0.137, "300 K": 0.138, "400 K": 0.139, "500 K": 0.139, "600 K": 0.139}, "notes_on_the_results": {"cautions": ["In this cell, some interpolated modes away from Γ are imaginary, and are left out."]}}, "dielectric_response": {"method": "Perturbation theory in r²SCAN+rVV10 by our DFT code, on one shifted k-point, with the ions' part from the harmonic modes at Γ. One soft mode can dominate that part in a cell.", "known_error": "These weren't checked against measurements, and defect levels in a quenched cell's gap can inflate them. In 99 chalcogenide cells the electronic constant was a median 6% above that of a method in VASP, and the static one 9%.", "electronic_dielectric_constant": 7.79, "static_dielectric_constant": 13.2, "mean_born_charges_e": {"As": 1.72, "P": 1.27, "Se": -0.44}}, "run_times": ["r²SCAN+rVV10 relaxation, perturbation theory with a field and Allen–Feldman sums in our DFT code (103 atoms): 1,252 s on 16 vCPUs (AMD EPYC)."]}